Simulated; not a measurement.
{"material": "amorphous SiO₂/largely crystalline HfO₂ with an oxide layer of 75% Gd and 25% In", "family": "dipole layers between amorphous silica and largely crystalline hafnia", "design": {"dopant": "Gd", "codopant": "In", "share": 25}, "added_cations_1e14_per_cm2": {"Gd": 5.44, "In": 1.81}, "method": "Learned potentials made this structure. NEP89 quenched the two films, and PET-MAD relaxed them, and then, with every mass set to 25 u, melted the middle of the stack at 5000 K, held it at 3200 K for 4.5 ps, cooled it to 1400 K in 9 ps and then to 100 K, and relaxed it. r²SCAN in VASP at 420 eV (PAW, Γ point, dipole correction) then relaxed it for up to 12 steps, towards 0.12 eV/Å. Atoms tagged 0 stayed where the potentials put them, and those tagged 2 moved as one body. A threshold shift is the vacuum step of a blank, which is the same stack with a layer of HfO₂, less this stack's. The learned potential is poor for open 4f shells, so it melted Y in place of Gd, and only the DFT relaxation tells the two apart. There Gd is trivalent, with its 4f electrons held in the core, so their levels are left out of the gap. Our DFT code has no PAW file of Eu, Gd or Yb with 4f in the core, so VASP calculated these cells. The undoped ones are our DFT code's.", "check_against_measurements": "This method missed its check: for six elements, differences between mean shifts were 0.32 V off, where 0.25 was allowed and predicting no change gives 0.44. That supports a large change's direction, and not its size. The other quantities are unchecked. Measured with Gd alone, in other stacks: about −0.35 V from a cap of unknown dose, though +0.11 V without the gate's silicon overlayer (Caraveo-Frescas et al., Applied Physics Letters, 2012). No measured shift was compared for In.", "limits": "There is no silicon channel, gate metal or fixed charge, and the layer was put at the interface by hand. The potentials have no explicit long-range electrostatics. PET-MAD's energies favour large dipoles more than r²SCAN's do, so it probably exaggerates differences between layers. The slab's free faces can set its gap. The melt's height is fixed by an assumed volume for each oxide, which the added thickness mostly repeats.", "note": "This is one small glass. Its step scatters from glass to glass by 0.6 to 1.2 V, depending on the layer, so only the mean of many is a prediction. A state's shares are of its weight inside VASP's PAW spheres, and another division would give other shares.", "zero_of_the_shifts": "The blank only adds HfO₂ to HfO₂, which should shift nothing, yet its vacuum step lies 0.26 ± 0.05 V from that of the stack with no layer, for an unknown cause. So the zero of these shifts is unsure by about that much, and those from the blank were mostly more negative than the measured ones.", "threshold_shift_of_all_cells_V": {"mean": -0.324, "standard_error": 0.075, "cells": 127, "mean_from_the_stack_with_no_layer": -0.064}, "r2SCAN": {"vacuum_step_hafnia_less_silica_eV": -1.155, "slab_gap_eV": 3.472, "highest_filled_state_shares": {"Si": 0.0, "O": 0.96, "Hf": 0.0, "Gd": 0.03, "In": 0.0}, "lowest_empty_state_shares": {"Si": 0.02, "O": 0.42, "Hf": 0.04, "Gd": 0.08, "In": 0.44}, "threshold_shift_V": -0.461, "largest_force_left_eV_per_angstrom": 0.603, "dopants": {"Gd": {"effective_coordination_number": 5.55, "oxygen_bond_angstrom": 2.331, "share_of_its_oxygens_on_Si": 0.35, "share_of_its_oxygens_on_Hf": 0.62}, "In": {"effective_coordination_number": 4.38, "oxygen_bond_angstrom": 2.081, "share_of_its_oxygens_on_Si": 0.22, "share_of_its_oxygens_on_Hf": 0.56}}, "Si_O_Si_bridges": 44, "oxygens_on_one_Si": 8, "O_O_bonds": 0}, "structure_from_the_learned_potentials": {"cell_angstrom": [10.5, 10.5, 29.0], "elements": "Si O Si O O O O O O Si O O O O Si Si O Si O Si O O O O Si O Si Si O O Si O O Si Si Si O O O Si O Si O O O Si Si Si Si O O O O O O O O O O O Si Si O O Si O O Si O O O O Hf O O O O O O O O O O O Hf Hf Hf O Hf O O O O O Hf Hf O O Hf O Hf O O O Hf O O O O Hf Hf O O Hf O O O O Hf Hf O O Hf Hf O O Hf O O Hf O O O Hf Hf O O O Hf O Hf O Hf O Gd Gd Gd Gd O O In O Gd In O O O O O O O O O Gd", "tags": "11101010110010101110000110000110000010011010110111100110111000100001110011112122211211121222111221212222121122212221211121121112211112211221222211111111111111111111", "positions_angstrom": [[7.472, 0.577, 11.572], [1.373, 9.832, 11.935], [2.96, 9.647, 11.795], [9.895, 1.526, 6.236], [9.61, 8.776, 19.207], [2.95, 8.216, 5.514], [2.213, 7.271, 11.774], [3.954, 6.67, 8.939], [8.526, 1.793, 11.848], [0.167, 9.654, 10.891], [7.539, 0.433, 5.468], [5.524, 9.154, 5.439], [10.27, 6.281, 11.86], [8.316, 4.594, 7.88], [8.896, 9.454, 13.351], [4.426, 3.384, 8.762], [1.871, 4.771, 11.885], [7.182, 4.67, 9.007], [1.752, 2.44, 10.59], [0.412, 2.685, 6.779], [1.203, 8.597, 7.425], [1.874, 0.763, 8.404], [1.94, 2.366, 6.363], [5.046, 6.202, 11.576], [5.291, 6.735, 10.027], [10.326, 4.081, 6.214], [7.068, 9.426, 5.909], [8.041, 10.284, 8.509], [0.317, 2.795, 8.408], [5.614, 8.316, 9.961], [1.04, 3.362, 11.727], [9.375, 7.399, 7.46], [2.1, 6.208, 7.008], [9.219, 7.242, 5.842], [4.06, 9.236, 6.169], [2.875, 1.327, 7.214], [0.723, 2.773, 13.165], [3.12, 4.274, 8.434], [8.546, 5.795, 5.517], [8.574, 3.36, 11.417], [3.587, 0.678, 11.76], [1.636, 7.568, 6.236], [8.856, 8.007, 14.119], [5.764, 4.244, 8.409], [7.578, 3.65, 10.189], [4.715, 1.302, 10.791], [8.265, 1.59, 6.345], [4.498, 9.277, 9.287], [1.219, 6.174, 11.17], [4.495, 2.832, 10.289], [10.494, 0.614, 10.183], [0.289, 7.352, 5.309], [3.415, 0.221, 6.17], [6.758, 6.124, 9.586], [3.224, 9.1, 10.281], [9.588, 9.929, 8.173], [8.066, 4.358, 12.625], [7.703, 10.354, 10.108], [7.458, 10.142, 12.944], [7.849, 1.303, 7.923], [10.303, 8.498, 8.223], [2.657, 5.803, 8.483], [1.43, 5.969, 9.553], [7.112, 9.356, 7.541], [8.732, 4.411, 6.336], [4.313, 8.902, 7.72], [8.168, 8.371, 5.308], [0.95, 1.668, 9.41], [4.965, 0.309, 9.524], [0.181, 8.426, 9.812], [4.19, 2.051, 7.859], [7.878, 3.098, 5.843], [6.296, 1.168, 16.123], [6.732, 3.181, 16.278], [8.637, 6.919, 17.017], [7.614, 10.139, 16.683], [0.747, 4.239, 23.691], [4.293, 6.867, 15.676], [4.248, 4.239, 23.691], [0.748, 9.488, 23.692], [9.5, 1.83, 21.682], [3.065, 8.317, 18.379], [2.649, 0.359, 18.029], [7.748, 9.487, 23.691], [9.612, 6.714, 19.058], [5.939, 2.107, 19.67], [1.195, 9.4, 18.51], [4.25, 9.488, 23.691], [2.553, 4.798, 19.393], [5.999, 9.805, 21.872], [5.997, 1.832, 21.682], [9.5, 9.804, 21.871], [4.313, 0.498, 20.058], [4.898, 9.65, 16.326], [2.514, 7.113, 16.657], [2.498, 8.337, 23.262], [4.245, 7.048, 23.629], [3.948, 3.108, 19.399], [9.499, 3.088, 23.264], [5.975, 8.384, 18.47], [4.249, 5.673, 22.161], [7.751, 4.238, 23.692], [7.751, 7.046, 23.632], [4.25, 1.798, 23.639], [9.452, 3.161, 19.561], [2.498, 4.557, 21.873], [4.199, 5.74, 20.039], [0.714, 7.471, 17.692], [9.5, 4.552, 21.869], [5.999, 3.087, 23.265], [9.5, 8.337, 23.263], [7.426, 0.548, 19.895], [0.749, 7.046, 23.636], [4.25, 0.426, 22.166], [2.493, 7.083, 21.678], [2.088, 1.186, 15.145], [0.75, 1.797, 23.637], [7.907, 6.125, 19.999], [8.117, 4.805, 16.599], [3.416, 10.321, 14.95], [2.5, 1.835, 21.684], [2.916, 5.2, 17.472], [8.652, 10.391, 18.401], [2.499, 3.089, 23.266], [10.438, 10.157, 17.181], [1.341, 6.628, 14.968], [2.5, 1.619, 19.581], [6.0, 4.555, 21.874], [6.0, 7.081, 21.68], [4.492, 9.76, 18.322], [6.219, 5.717, 17.439], [1.193, 3.166, 19.439], [7.45, 3.318, 19.676], [7.75, 0.423, 22.164], [0.748, 5.674, 22.162], [0.942, 0.289, 20.008], [9.774, 10.373, 14.364], [7.749, 1.796, 23.634], [0.75, 0.425, 22.165], [0.778, 5.782, 19.95], [7.751, 5.672, 22.162], [9.502, 7.08, 21.68], [5.999, 8.338, 23.262], [2.5, 9.809, 21.874], [4.802, 4.652, 16.16], [10.374, 8.504, 15.754], [6.514, 7.734, 16.361], [9.532, 5.776, 13.777], [4.928, 1.222, 14.802], [7.198, 5.829, 14.87], [5.988, 6.56, 19.46], [2.127, 8.983, 15.888], [0.159, 1.867, 14.939], [6.205, 5.14, 13.033], [4.478, 4.751, 14.011], [6.069, 1.342, 11.643], [9.448, 9.289, 11.853], [5.495, 1.197, 17.9], [10.088, 3.701, 11.029], [9.317, 1.773, 18.25], [9.377, 4.675, 18.25], [3.524, 9.078, 13.246], [9.501, 4.124, 15.355], [3.187, 6.551, 13.466]]}, "structure_after_r2SCAN": {"cell_angstrom": [10.5, 10.5, 29.0], "elements": "Si O Si O O O O O O Si O O O O Si Si O Si O Si O O O O Si O Si Si O O Si O O Si Si Si O O O Si O Si O O O Si Si Si Si O O O O O O O O O O O Si Si O O Si O O Si O O O O Hf O O O O O O O O O O O Hf Hf Hf O Hf O O O O O Hf Hf O O Hf O Hf O O O Hf O O O O Hf Hf O O Hf O O O O Hf Hf O O Hf Hf O O Hf O O Hf O O O Hf Hf O O O Hf O Hf O Hf O Gd Gd Gd Gd O O In O Gd In O O O O O O O O O Gd", "tags": "11101010110010101110000110000110000010011010110111100110111000100001110011112122211211121222111221212222121122212221211121121112211112211221222211111111111111111111", "positions_angstrom": [[7.49, 0.578, 11.527], [1.346, 9.775, 11.92], [2.94, 9.634, 11.733], [9.895, 1.526, 6.236], [9.938, 8.651, 18.572], [2.95, 8.216, 5.514], [2.262, 7.306, 11.639], [3.954, 6.67, 8.939], [8.608, 1.735, 11.652], [0.133, 9.64, 10.88], [7.539, 0.433, 5.468], [5.524, 9.154, 5.439], [10.307, 6.274, 11.85], [8.316, 4.594, 7.88], [8.91, 9.431, 13.304], [4.426, 3.384, 8.762], [1.943, 4.801, 11.757], [7.178, 4.706, 8.975], [1.785, 2.399, 10.611], [0.412, 2.685, 6.779], [1.203, 8.597, 7.425], [1.874, 0.763, 8.404], [1.94, 2.366, 6.363], [5.158, 6.138, 11.444], [5.322, 6.762, 9.934], [10.326, 4.081, 6.214], [7.068, 9.426, 5.909], [8.041, 10.284, 8.509], [0.317, 2.795, 8.408], [5.584, 8.352, 9.975], [1.063, 3.413, 11.671], [9.375, 7.399, 7.46], [2.1, 6.208, 7.008], [9.219, 7.242, 5.842], [4.06, 9.236, 6.169], [2.875, 1.327, 7.214], [0.583, 3.016, 13.135], [3.12, 4.274, 8.434], [8.546, 5.795, 5.517], [8.689, 3.298, 11.26], [3.568, 0.683, 11.728], [1.636, 7.568, 6.236], [8.72, 7.99, 14.055], [5.764, 4.244, 8.409], [7.566, 3.709, 10.175], [4.716, 1.318, 10.795], [8.265, 1.59, 6.345], [4.49, 9.317, 9.27], [1.217, 6.218, 11.107], [4.516, 2.849, 10.291], [10.502, 0.597, 10.167], [0.289, 7.352, 5.309], [3.415, 0.221, 6.17], [6.792, 6.207, 9.437], [3.167, 9.168, 10.186], [9.588, 9.929, 8.173], [8.24, 4.164, 12.551], [7.647, 10.306, 10.087], [7.511, 10.294, 13.033], [7.849, 1.303, 7.923], [10.303, 8.498, 8.223], [2.657, 5.803, 8.483], [1.399, 5.988, 9.493], [7.112, 9.356, 7.541], [8.732, 4.411, 6.336], [4.313, 8.902, 7.72], [8.168, 8.371, 5.308], [0.958, 1.667, 9.416], [4.98, 0.337, 9.518], [0.165, 8.408, 9.806], [4.19, 2.051, 7.859], [7.878, 3.098, 5.843], [6.7, 0.959, 15.489], [7.088, 2.91, 15.851], [9.148, 6.572, 16.546], [8.139, 9.982, 16.106], [1.369, 4.2, 23.041], [4.684, 6.733, 15.173], [4.87, 4.201, 23.042], [1.37, 9.45, 23.042], [10.122, 1.791, 21.032], [3.676, 8.216, 17.879], [3.336, 0.297, 17.318], [8.37, 9.449, 23.041], [10.202, 6.607, 18.588], [6.551, 2.066, 18.992], [1.829, 9.34, 17.807], [4.872, 9.449, 23.042], [3.097, 4.668, 18.872], [6.621, 9.766, 21.222], [6.619, 1.793, 21.032], [10.122, 9.766, 21.221], [4.898, 0.416, 19.437], [5.43, 9.564, 15.746], [3.03, 6.975, 16.24], [3.12, 8.299, 22.612], [4.867, 7.009, 22.979], [4.584, 2.972, 18.644], [10.121, 3.05, 22.614], [6.616, 8.309, 17.895], [4.871, 5.634, 21.512], [8.373, 4.2, 23.042], [8.373, 7.008, 22.982], [4.872, 1.759, 22.989], [10.127, 2.862, 18.98], [3.12, 4.518, 21.223], [4.758, 5.61, 19.441], [1.227, 7.395, 17.316], [10.121, 4.514, 21.219], [6.621, 3.049, 22.615], [10.121, 8.298, 22.613], [8.198, 0.689, 19.348], [1.371, 7.008, 22.986], [4.872, 0.387, 21.516], [3.115, 7.045, 21.028], [2.233, 1.172, 14.774], [1.371, 1.759, 22.988], [8.442, 5.975, 19.402], [8.423, 4.471, 16.694], [3.623, 10.392, 14.762], [3.122, 1.797, 21.034], [3.32, 5.066, 16.968], [9.162, 10.283, 17.773], [3.121, 3.051, 22.616], [10.909, 10.077, 16.654], [1.727, 6.569, 14.702], [3.148, 1.501, 18.918], [6.622, 4.517, 21.224], [6.622, 7.042, 21.03], [5.14, 9.614, 17.747], [6.596, 5.514, 17.014], [1.774, 3.009, 18.893], [8.02, 3.287, 18.583], [8.372, 0.384, 21.514], [1.37, 5.636, 21.512], [1.581, 0.209, 19.33], [10.012, 10.248, 14.129], [8.371, 1.758, 22.984], [1.372, 0.386, 21.515], [1.444, 5.722, 19.403], [8.373, 5.633, 21.512], [10.124, 7.042, 21.03], [6.621, 8.299, 22.612], [3.122, 9.77, 21.225], [5.188, 4.27, 15.724], [10.72, 8.256, 15.356], [7.042, 7.502, 15.696], [9.631, 5.435, 13.779], [4.967, 1.448, 14.769], [7.396, 5.575, 14.562], [6.526, 6.511, 18.892], [2.473, 8.94, 15.701], [0.231, 1.731, 14.964], [6.386, 4.974, 12.769], [4.658, 4.425, 13.633], [6.082, 1.337, 11.648], [9.347, 9.273, 11.767], [6.289, 0.887, 17.423], [10.168, 3.695, 10.813], [9.956, 1.706, 17.452], [10.102, 4.541, 17.952], [3.636, 9.09, 13.113], [9.665, 3.839, 15.311], [3.44, 6.316, 13.122]]}, "run_times": ["melt and quench of 2 cells with the learned potential PET-MAD, 64 runs (164 atoms): 2,525 to 8,018 s each on 4 vCPUs (AMD EPYC, Intel Xeon).", "r²SCAN relaxation in VASP, 128 runs (164 atoms): 1,011 to 12,956 s each on 16 vCPUs (AMD EPYC, Intel Xeon).", "HSE06 single point in VASP, 4 runs (164 atoms): 1,352 to 2,880 s each on 16 vCPUs (AMD EPYC)."]}